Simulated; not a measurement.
{"formula": "Na4Pu3SbS8", "space_group": "R-3m", "property": "refractive index and optical absorption", "method": {"name": "r²SCAN by independent particles, moved to HSE06's gap, without excitons, local fields, phonons or spin–orbit coupling", "program": "dft", "known_error": "We have no test on magnets, and in our tests on 54 other crystals with direct gaps over 1.2 eV, it missed the refractive index measured below the gap by 3% on average."}, "notes": ["Spin–orbit coupling, which is left out, splits a partly filled f shell, and may change the gap and this spectrum markedly.", "The onsets share the error of HSE06's gap. We have no test on such magnets, and in our tests on four magnetic dioxides of actinides HSE06 missed the measured gap by 0.3 eV on average.", "Coordinates of k are in the reciprocal axes of the conventional cell.", "The remaining notes are on the crystal's structure and ground state.", "A partly filled 5f shell has several states in r²SCAN, and a calculation can end in one that is up to 0.1 eV per atom above the lowest, with another gap and another ranking of the magnetic orders.", "r²SCAN puts the filled 5f levels of plutonium too high and the empty ones too low, so the real gap may be much wider than r²SCAN's.", "With spin–orbit coupling a gap in r²SCAN is usually too narrow, so it needn't be nearer the real one than the gap without.", "r²SCAN can choose the wrong magnetic order, or give one to a crystal that really has none."], "caution": "Some of these results are doubtful; see the notes after them.", "values": {"refractive_index_at_long_wavelengths": 2.37, "electronic_permittivity": 5.61, "refractive_index_at_589_nm": 2.53, "refractive_index_at_589_nm_by_polarisation": {"across c": 2.64, "along c": 2.27}, "birefringence_at_long_wavelengths": 0.269, "birefringence_at_589_nm": 0.37, "abbe_number": null, "onset_of_direct_absorption_at_1_per_μm_eV": 2.61, "onset_above_band_gap_eV": 0.33, "onset_of_direct_absorption_at_10_per_μm_eV": 3.01, "direct_absorption_at_589_nm_per_μm": 0, "efficiency_of_an_ideal_solar_cell_0.5_μm_thick_by_direct_absorption_percent": 8.8}, "structure": {"cell": {"a": 8.137, "c": 19.764}, "sites": [["Na", "3a", 0, 0, 0], ["Na", "9e", 0.5, 0, 0], ["Pu", "9d", 0.5, 0, 0.5], ["Sb", "3b", 0, 0, 0.5], ["S", "6c", 0, 0, 0.244], ["S", "18h", 0.1652, 0.8348, 0.5767]], "relaxed_in": "r²SCAN", "starting_structure": "a calculated one from the Alexandria database"}, "ground_state": {"method": "r²SCAN", "program": "dft", "energy_above_hull_meV_per_atom": 7, "magnetic_order": "ferromagnetic", "kind_of_order_is_decided_in_this_method": false}, "notes_on_the_results": {"notes": ["Every transition is moved up by 1.73 eV, which makes the least direct gap 2.59 eV, as in HSE06. The band gap in HSE06 is 2.28 eV, and without phonons nothing is absorbed between the two. The calculated cell is nearly 4 copies of a smaller one, whose bands it folds together, so the least direct gap here may be an indirect gap of that smaller cell.", "The transition across r²SCAN's least direct gap, at a point near k = (0.33, 0, 1.05) in this cell's folded zone, is forbidden or nearly so: its Kane energy 2|p|²/m is under 0.01 eV. The first transition at that point whose mean Kane energy is 1 eV or more lies 2.15 eV higher.", "The polarisations' onsets lie close together: their spread, from where one reaches 1 per μm to where all do, is 0.05 eV.", "Up to 10 eV, the mean ε₂, smoothed by 0.1 eV, has peaks of 2.9 at 3.4 eV and 8.7 at 6.2 eV.", "The mean index rises by 0.2086 from 656 to 486 nm, for an Abbe number of 7.3, which doesn't count, since the crystal absorbs at or near those wavelengths.", "Sunlight (AM1.5G) offers 9.2 mA/cm² above the band gap of 2.28 eV, of which a film 500 nm thick on a mirror, with no reflection at its front, absorbs 4.9 by direct transitions. With only the radiative loss of a perfect absorber with that gap, a film's efficiency would be 8.8%. That is as uncertain as the absorption near the edge.", "The shift exceeds the gap that it corrects, so the strength of the absorption near the edge is uncertain. Where that absorption is strong, the index is uncertain too, even at long wavelengths. In a magnet one shift for all transitions is crude, and those within an ion's own shell, which colour many such crystals, are missing. With Pu, spin–orbit coupling could lower the edge by anything from almost nothing to about 1.2 eV, and no value from this spectrum is corrected for that. If p, d or f levels of Pu and Sb form a band edge, spin–orbit coupling mixes them, which can brighten a weak or forbidden transition, though not one that parity forbids. r²SCAN misplaces the f levels of Pu, so the transitions from or to them are unreliable.", "The remaining notes are on the crystal's structure and ground state.", "The ground state's moments on plutonium are the spins alone, without the orbital moments that spin–orbit coupling brings. The real moments on plutonium, and their order, may be quite different, or they may vanish.", "The magnetic order is undecided, since the lowest states are too close to rank with confidence."]}, "run_times": {"this_property": ["HSE06 single point with band energies, 2 runs (16 atoms, 3×3×3 k-mesh, bands at 6 k-points, spin-polarised): 4.0 to 5.5 min each on 16 vCPUs (Intel Xeon).", "PBEsol+U single point, 2 runs (16 atoms, 9 k-points, spin-polarised): 16 to 18 s each on 4 vCPUs (Intel Xeon).", "PBEsol+U search for the lowest filling of the orbitals (16 atoms, 9 k-points, spin-polarised, light settings): 95 s on 4 vCPUs (Intel Xeon).", "r²SCAN single point with independent-particle optics, 2 runs (16 atoms, 128 k-points, spin-polarised): 59 s (1 k-point for the optics, 60 empty bands) and 18 min (106 empty bands, k·p interpolation between the k-points) on 16 vCPUs (Intel Xeon).", "Together these used 7.8 vCPU-hours."]}}